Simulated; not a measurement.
{"property": "XPS core-level shifts at a defect", "host": "wurtzite AlN", "formula": "AlN", "space_group": "P6_3mc", "defect": "Ge on a site of Al next to Hf on a site of Al", "symbol": "Ge_Al–Hf_Al(-2)", "charge": -2, "series": ["Core-level shifts of Ge in wurtzite AlN", "Core-level shifts of Hf in wurtzite AlN", "Core-level shifts of the host's atoms around a guest on a site of Al next to Hf on a site of Al in wurtzite AlN"], "method": "Every value is calculated by DFT, and not measured, in the plane-wave PAW program VASP 6.6.1. The cell has 160 sites, on a lattice from r²SCAN in our DFT code, with one mean-value k-point, a cutoff of 410 eV, a finer grid for the density than usual and the PAW files Al_GW, Ge_d_GW, Hf_sv_GW and N. The start is the lowest state of this charge in an earlier search of many sites, shapes and spins, in r²SCAN and HSE06. Its relaxation is in the meta-GGA r²SCAN, as a closed shell. That state's bonds, charges and core levels are used to choose at most three atoms, within 5.5 Å of the defect. On that structure, r²SCAN, the screened hybrid HSE06 and the GGA PBEsol give each one's binding energy as the difference of two total energies (ΔSCF), without and with a whole core hole. Its electron leaves the cell, the valence electrons relax, and the atoms and the other core electrons are held. The hole has no spin, and there is no spin–orbit coupling. Such an energy holds a constant of the PAW file, so only its shift is given, from a reference in the same supercell. Our own code aligns each cell with the perfect one by its far atoms' core levels, and takes out the potential of a charged defect's images, as Kumagai and Oba's point charges (Phys. Rev. B 89, 195205) in the crystal's calculated static permittivity. Bader charges are from critic2, with the smooth valence density summed in the whole density's basins, so they can differ from all-electron ones. The warm-ups start from neutral atoms' density, which in a charged cell draws a harmless warning from VASP's mixer (BRMIX).", "definitions": "A positive shift is to a higher binding energy. It's that between two peaks of one sample, with one Fermi level, in the limit of few defects. A defect that moves the Fermi level also moves all the peaks together, which isn't counted. A charged defect's own potential is counted, with no screening by free carriers or by a nearby defect of the other sign. The initial-state part is from the Kohn–Sham core level in the ground state, and the screening part is the rest, which is negative where the electrons screen the hole better than at the reference. The final state is the one that an SCF with a closed shell reached, and there are no satellites, widths or intensities. Few atoms lie beside a dilute defect, so a shift doesn't show that its peak could be seen. A small v is a vacancy.", "lab_check": "This method missed its lab check, whose mark was a mean miss of 25%. On 36 shifts of a host's atom with one or two known bonds changed, r²SCAN's mean miss was 0.63 eV, or 56% of the measured shifts' mean size (59% in HSE06 and 52% in PBEsol). Of the 34 that were measured at 0.3 eV or more, it gave 33 the right sign and 1 almost no shift, but it gave the smaller shift of Si–H in silicon the wrong sign. All are lines of O, C, Si, Ge or As, so no metal's line was checked, and none was measured at a lone defect in a bulk crystal. They are of the same bond at a surface, at an interface or in a film, where its strain, screening and charge differ. Our shift was too large in 13 of the 14 where our defect was charged (mostly O–H), and too small in 15 of the 22 where it was neutral. On 6 shifts between two forms of a guest, mostly in heavily doped or implanted samples, r²SCAN's mean miss was 2.55 eV (89%), with every sign right. Most of that miss is from two shifts in SiO₂ between forms of opposite charge, which it made about 2.5 times too large.", "known_error": "In our tests in r²SCAN, a cell about twice as large moved 35 shifts at 16 charged defects by a mean 0.02 eV (1.5% of their mean size) and at most 0.08, and 12 shifts at 6 neutral ones by a mean 0.04 eV (6%) and at most 0.15, at a deep defect in silicon. A cutoff of 600 eV with harder PAW files for the light elements moved 20 shifts by a mean 0.01 eV (0.7%). Like atoms' core levels in the perfect cells differ by up to 0.04 eV, and mostly by under 0.01, so a shift of under 0.1 eV means little. Searching 61 defects again, with three times the random moves, found a lower state at 7 of their 183 stable charges (4%).", "notes": ["In our tests on a few gas molecules, this PAW file for Hf, with its frozen core, made Hf 4f shifts from the HfO₂ molecule's line about 0.3 eV (19%) larger than all-electron ΔSCF's in PySCF."], "lines": [{"line": "Ge 2p", "atom": "Ge1", "which": "the defect's own Ge", "neighbours_in_r²SCAN": "3 N at 2.01 to 2.14 Å and 1 Hf at 2.47 Å", "Bader_charge_in_r²SCAN_e": 0.43, "against": "the line of Ge_Al(+1) in the same crystal", "shift_eV": {"r²SCAN": -3.76, "HSE06": -3.72, "PBEsol": -3.55}, "agreement_between_methods": "The three methods agree on the sign. They span 0.21 eV, or 6% of their mean size.", "parts_in_r²SCAN_eV": {"initial_state": -3.21, "screening": -0.55}, "alignment_and_images_included_in_r²SCAN_eV": -1.12, "reference_sites_in_r²SCAN": [{"neighbours": "4 N at 1.87 to 1.88 Å", "Bader_charge_e": 2.03}]}, {"line": "Hf 4f", "atom": "Hf2", "which": "the defect's own Hf", "neighbours_in_r²SCAN": "4 N at 2.01 to 2.29 Å and 1 Ge at 2.47 Å", "Bader_charge_in_r²SCAN_e": 1.87, "against": "the line of Hf_Al(+1) in the same crystal", "shift_eV": {"r²SCAN": -3.53, "HSE06": -3.6, "PBEsol": -3.24}, "agreement_between_methods": "The three methods agree on the sign. They span 0.36 eV, or 10% of their mean size.", "parts_in_r²SCAN_eV": {"initial_state": -2.88, "screening": -0.65}, "alignment_and_images_included_in_r²SCAN_eV": -1.21, "reference_sites_in_r²SCAN": [{"neighbours": "5 N at 2.02 to 2.92 Å", "Bader_charge_e": 2.25}]}, {"line": "N 1s", "atom": "N3", "which": "the N whose bonds the defect changes most, or one of several such, which is on or near a site of its own, 2.0 Å from the nearest part of the defect", "neighbours_in_r²SCAN": "3 Al at 1.78 to 1.95 Å and 1 Hf at 2.01 Å", "Bader_charge_in_r²SCAN_e": -2.2, "against": "the line of N in the perfect crystal", "shift_eV": {"r²SCAN": -2.57, "HSE06": -2.59, "PBEsol": -2.39}, "agreement_between_methods": "The three methods agree on the sign. They span 0.20 eV, or 8% of their mean size.", "parts_in_r²SCAN_eV": {"initial_state": -2.32, "screening": -0.25}, "alignment_and_images_included_in_r²SCAN_eV": -0.7, "reference_sites_in_r²SCAN": [{"neighbours": "4 Al at 1.89 to 1.90 Å", "Bader_charge_e": -2.41}]}], "structure_in_r²SCAN": {"shape": "One Ge lies on a 4-fold site of Al, with 3 N at 2.01 to 2.14 Å and 1 Hf at 2.47 Å. One Hf lies 0.35 Å from a 4-fold site of Al, with 4 N at 2.01 to 2.29 Å and 1 Ge at 2.47 Å. Those two atoms are 2.47 Å apart. Of the host's other atoms, these have drawn together: Al–N from 3.08 to 1.95 Å.", "largest_force_eV_per_Å": 0.03, "nearest_and_most_shifted_atoms": {"columns": "atom, x, y and z (Å from the defect's middle), Bader charge (e), and initial-state shift (eV; Al 2p, Ge 2p, Hf 4f and N 1s) from its own site in the perfect crystal, or for one of the defect's own atoms from its reference", "rows": ["Ge1 0.589 0.335 -1.031 +0.43 -3.21", "Hf2 -0.589 -0.335 1.031 +1.87 -2.88", "N3 1.063 0.625 1.663 -2.20 -2.32", "N4 -0.978 -0.557 -1.930 -2.23 -0.88", "N5 2.377 -0.411 -1.849 -2.22 -0.88", "N6 -2.500 0.544 0.695 -2.29 -1.06", "N7 0.828 2.294 -1.848 -2.23 -0.99", "N8 -0.790 -2.436 0.695 -2.30 -1.10", "N9 -0.804 -0.454 3.309 -2.30 -1.36", "Al10 -0.743 -2.266 -1.184 +2.40 -0.97", "Al11 -2.346 0.498 -1.189 +2.40 -0.96", "Al12 2.264 -2.147 -1.126 +2.41 -0.66", "Al13 -0.727 3.056 -1.121 +2.41 -0.72", "Al14 0.839 0.494 3.599 +2.44 -0.97", "Al15 2.458 -0.469 1.484 +2.41 -1.13", "Al16 0.818 2.382 1.483 +2.40 -1.13", "N17 2.498 -0.533 3.394 -2.41 -1.37", "N18 0.776 2.447 3.395 -2.40 -1.37"]}, "references": {"Ge_Al(+1)": "One Ge lies on a 4-fold site of Al, with 4 N at 1.87 to 1.88 Å.", "Hf_Al(+1)": "One Hf lies on a 4-fold site of Al, with 5 N at 2.02 to 2.92 Å."}, "primitive_cell_Å": ["3.1071 0.0000 0.0000", "-1.5536 2.6908 0.0000", "0.0000 0.0000 4.9789"], "supercell_matrix": [[-4, 0, 0], [1, -2, 2], [2, 5, 0]], "nearest_image_Å": 12.4}, "run_times": ["r²SCAN relaxation in VASP, with core levels and a triplet's single point, 3 runs (160 atoms): 377 to 597 s each on 16 vCPUs (AMD EPYC, Intel Xeon).", "r²SCAN relaxation of the perfect cell in VASP, with core levels (160 atoms): 212 s on 16 vCPUs (AMD EPYC).", "r²SCAN single point in VASP, and its Bader charges in critic2, 4 runs (160 atoms): 374 to 861 s each on 16 vCPUs (AMD EPYC, Intel Xeon).", "r²SCAN single points without a core hole and with each, in VASP, from a semilocal warm-up, 4 runs (160 atoms): 349 to 832 s each on 16 vCPUs (AMD EPYC, Intel Xeon).", "HSE06 single point without a core hole, in VASP, from a semilocal warm-up, 4 runs (160 atoms): 420 to 840 s each on 16 vCPUs (AMD EPYC, Intel Xeon).", "HSE06 single point with a core hole, in VASP, from a semilocal warm-up, 6 runs (160 atoms): 332 to 970 s each on 16 vCPUs (AMD EPYC, Intel Xeon).", "PBEsol single points without a core hole and with each, in VASP, from a semilocal warm-up, 4 runs (160 atoms): 110 to 426 s each on 16 vCPUs (AMD EPYC, Intel Xeon).", "PBEsol single point without a core hole, in VASP, from a semilocal warm-up (160 atoms): 184 s on 16 vCPUs (AMD EPYC)."]}